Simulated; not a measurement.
{"formula": "MnRhIrGa", "space_group": "F-43m", "property": "magnetic ground state among collinear orders", "method": {"name": "r²SCAN", "program": "dft", "known_error": "On metals of V to Ni other than oxides and halides in our tests, it told rightly whether a magnet has a net moment or is an antiferromagnet in 82 of 96, made strong magnets' net moments 14% too large on average, and gave moments to 13 of 22 that have no magnetic order. Its competing phases and elements may have used any of our builds. Put on one zero, their energies agreed within 0.13 meV per atom in nine of ten, but about one magnetic run in fifty ended in another state."}, "notes": ["The moments are spins alone, and a site's is that within a sphere whose radius is about 0.4 of its atom's shortest bond.", "The values with spin–orbit coupling rest on a further run, with no atom moved and the spins started along c. All the others leave it out.", "Plain r²SCAN's moments in the antiferromagnetic metals that we tested were about right where the measured ones are large, but 1 to 2 μB too high where those are about 2 μB or less. Plain r²SCAN also gives moments, small or large, to many metals that have no magnetic order."], "caution": "Some of these results are doubtful; see the notes after them.", "values": {"magnetic_order": "antiferromagnetic", "kind_of_order_is_decided_in_this_method": true, "net_moment_μB_per_formula_unit": 0.0, "site_moments_μB": {"Mn": [3.82, -3.82], "Rh": [0.18, -0.18], "Ir": [0.06, -0.06]}, "with_spin_orbit": {"sizes_of_spin_moments_μB": {"Mn": 3.81, "Rh": 0.19}}, "without_it_on_the_same_k_points": {"sizes_of_spin_moments_μB": {"Mn": 3.82, "Rh": 0.19}}, "list_of_orders": [{"order": "the ground state's order (spins opposed in half of the Mn–Mn pairs at 4.26 Å and all at 6.03 Å)", "energy_meV_per_magnetic_atom": -18.3}, {"order": "parallel spins", "energy_meV_per_magnetic_atom": 0}, {"order": "spins opposed in 2/3 of the Mn–Mn pairs at 4.26 Å and none at 6.03 Å", "energy_meV_per_magnetic_atom": 34}, {"order": "spins opposed in 2/3 of the Mn–Mn pairs at 4.26 Å and 1/3 at 6.03 Å", "energy_meV_per_magnetic_atom": 43}]}, "structure": {"cell": {"a": 6.039}, "sites": [["Mn", "4a", 0, 0, 0], ["Rh", "4c", 0.25, 0.25, 0.25], ["Ir", "4d", 0.75, 0.75, 0.75], ["Ga", "4b", 0.5, 0.5, 0.5]], "relaxed_in": "r²SCAN", "starting_structure": "a calculated one from the Alexandria database"}, "ground_state": {"method": "r²SCAN", "program": "dft", "energy_above_hull_meV_per_atom": 17}, "notes_on_the_results": {"notes": ["By their coarse meshes of k-points, the list's energies can be several meV off.", "Spins are opposed in half of the Mn–Mn pairs at 4.27 Å and in all at 6.04 Å. The spins form alternating (111) layers, 3.5 Å apart.", "This is the lowest state found from five collinear starts. The list's distances and energies, per Mn, are from rougher runs with fewer k-points, on the structure relaxed from parallel spins. With the two compared states relaxed and with the full k-points, this state lies 19.7 meV per Mn below parallel spins.", "In its magnetic order, a distortion strains the crystal by up to 0.2% and shifts atoms by up to 0.01 Å, which is averaged out in the structure that is given."]}}